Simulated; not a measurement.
{"formula": "LiNbO2", "space_group": "R3m", "property": "band gap under pressure", "method": {"name": "r²SCAN, from cells of slightly less and more volume with the shape and atoms relaxed, at 0 K", "program": "dft", "known_error": "In our tests of r²SCAN on nine mostly stiff crystals without moments, the gap's dE/d ln V was on average 1.0 eV from the measured one and its dE/dP 7 meV per GPa, though a soft crystal's error per GPa can be many times that."}, "notes": ["The remaining notes are on the crystal's structure and ground state.", "The gap in r²SCAN is typically 20 to 30% too narrow, by our tests."], "caution": "Some of these results are doubtful; see the notes after them.", "values": {"gap_slope_with_pressure_meV_per_GPa": 6.3, "gap_slope_with_log_volume_eV": -0.97, "least_direct_gap_slope_with_log_volume_eV": -0.97, "hydrostatic_bulk_modulus_GPa": 155}, "structure": {"cell": {"a": 2.896, "c": 15.904}, "sites": [["Li", "3a", 0, 0, 0], ["Nb", "3a", 0, 0, 0.1717], ["O", "3a", 0, 0, 0.4216], ["O", "3a", 0, 0, 0.5889]], "relaxed_in": "r²SCAN", "starting_structure": "a calculated one from the Alexandria database"}, "ground_state": {"method": "r²SCAN", "program": "dft", "energy_above_hull_meV_per_atom": 26, "band_gap_eV": 1.88, "magnetic_order": "none"}, "notes_on_the_results": {"notes": ["With 2% less and more volume (steps of 0.02 in ln V), and the shape and atoms relaxed, the pressure changes by +3.24 and −2.96 GPa, which is a bulk modulus of 155 GPa. Each 1% of volume changes a by 0.25% and c by 0.50%.", "The r²SCAN gap changes by +19 meV when squeezed and by −20 meV when stretched, so dE/d ln V is −0.97 eV and dE/dP is 6.3 meV per GPa.", "The gap stays direct, so the least direct gap has nearly the same slope.", "A slope of under 1 eV in the volume is within the method's error, so even its sign is unsure.", "The remaining notes are on the crystal's structure and ground state.", "The crystal lies 26 meV per atom above another structure of this formula, a measured one (COD 1008671) in space group P6_3/mmc."]}, "run_times": {"this_property": ["r²SCAN relaxation in a fixed cell, 5 runs (4 atoms, 1,323 k-points): from 7 s (1 step) to 14 s (5 steps) on 4 vCPUs (AMD EPYC), summing to 54 s.", "r²SCAN single point with band energies, 3 runs (4 atoms, 256 k-points): from 5 s to 6 s (both of those: bands at 69 k-points) on 4 vCPUs (AMD EPYC), summing to 16 s.", "Together these used 4.7 vCPU-minutes."]}}